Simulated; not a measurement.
{"formula": "Cr6GaAs", "space_group": "R-3", "property": "magnetic moments under pressure", "method": {"name": "r²SCAN, from cells of slightly less and more volume with the shape and atoms relaxed, at 0 K", "program": "dft", "known_error": "In our tests of r²SCAN on three strongly magnetic metals, the net moment's fall with pressure was within 12% of the measured one in two of them, but three times too small in YFe₂, and in 29 crystals whose d ln m/d ln V was 1 or more, another meta-GGA found no magnetic order in half, and typically differed by a factor of two in the rest."}, "notes": ["r²SCAN can give V, Cr or Mn moments that are too large, or that the real metal lacks, and may then make it far too soft. In one test, on ten metals in which a third or more of the atoms were of those elements and had at least 1 μB, three bulk moduli were 24 to 43% below the measured ones, and the rest within 18%.", "The remaining notes are on the crystal's structure and ground state.", "r²SCAN puts the magnetic metals Cr, Fe and Co too low in energy beside many of their compounds, so one that has been made can seem unstable, most of all where that element is among its competing phases.", "r²SCAN can give a metal moments that are too large, or that the real one lacks, and can choose the wrong order.", "r²SCAN's large moments on Cr made several metals' volumes over 5% too large in our tests."], "values": {"log_moment_slope_with_log_volume": 0.95, "hydrostatic_bulk_modulus_GPa": 86.9}, "structure": {"cell": {"a": 6.922, "c": 8.409}, "sites": [["Cr", "18f", 0.0008, 0.274, 0.7517], ["Ga", "3a", 0, 0, 0], ["As", "3b", 0, 0, 0.5]], "relaxed_in": "r²SCAN", "starting_structure": "a calculated one, made by putting other elements into a structure from the Materials Project or the Crystallography Open Database and relaxing it with the learned potential PET-OMat"}, "ground_state": {"method": "r²SCAN", "program": "dft", "energy_above_hull_meV_per_atom": 165, "magnetic_order": "antiferromagnetic"}, "notes_on_the_results": {"notes": ["With 2% less and more volume (steps of 0.02 in ln V), and the shape and atoms relaxed, in the same magnetic order, the pressure changes by +1.78 and −1.70 GPa, which is a bulk modulus of 86.9 GPa. Each 1% of volume changes a by 0.33% and c by 0.34%.", "The integral of the spin density's size, which is 2.57 μB per atom, changes by −1.97% when squeezed and by +1.82% when stretched, so d ln m/d ln V is 0.95.", "The remaining notes are on the crystal's structure and ground state.", "The crystal's relaxation began in space group Pm-3 with 8 atoms in the primitive cell, and didn't keep that symmetry."]}, "run_times": {"this_property": ["r²SCAN relaxation in a fixed cell, 5 runs (8 atoms, 686 k-points, spin-polarised): from 25 s (2 steps) to 47 s (3 steps) on 16 vCPUs (AMD EPYC), summing to 2.7 min."]}}